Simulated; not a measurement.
{"fragment": "SiH3SiH2", "formula": "Si2H5", "covered_by": "F*, 25 in the cell, or 16.3 a nm²", "face": "NbSi₂(10-12)", "about": "Part of a network of reactions for the thermal atomic layer deposition of NbSi2 on itself. The slab was cut from the crystal at rev-vdW-DF2's lattice (a = 4.810, c = 6.607 Å), and is 7.6 Å thick, with its lowest 52% of atoms held and Si outermost. In rev-vdW-DF2 it had the lowest surface energy, by only 1 to 3%, of 24 endings of 6 low-index faces that aren't polar, each in its smallest cell, at chemical potentials midway between those of the film's equilibria with its two neighbouring solids. In rev-vdW-DF2's tests of this slab with Cl, CO and an adatom, a finer k-mesh than the energies' moved an energy of adsorption by up to 0.006 eV (0.5%), a wider cell (where the site was the same) by 0.01 eV (1.0%), and more held layers by 0.03 eV (2.5%), where the percentages are of those energies' mean size.", "method": "Plane-wave PAW DFT in our DFT code. rev-vdW-DF2 made the structures and vibrations, from starts that learned potentials proposed, and r²SCAN+rVV10, optB88-vdW and RPBE are single points on those structures. optB88-vdW is close kin to rev-vdW-DF2, so their agreement shows little. RPBE has no dispersion, so it binds large fragments too weakly, to the slab and to each other. A star marks what is adsorbed. Energies are electronic, with no zero-point energy unless they say so. PET-MAD ran with D3 dispersion. The slab is Nb27Si60, with its lowest 45 atoms held, in a cell of 1.53 nm² by 25 Å, with a dipole correction. Its k-mesh is 2×2 shifted for structures and 3×3 shifted for energies, which are extrapolated from a Gaussian smearing of 0.2 eV. Each energy had a search for lower electronic states. rev-vdW-DF2's also tested for a magnet, and the other methods have spin only where it found one. In a bond or a structure the slab's atoms are marked (s) and the layer's (l), and z is from the slab's highest atom under the layer alone. Atoms count as bonded within 1.22 times the sum of their covalent radii plus 0.1 Å, and hollows of different stacking aren't told apart. Wavenumbers are with the slab held still, so by the reduced mass the stretch of a bond to one of its atoms is too low, by up to about half where that atom is much the lighter. The layer is held still too, so the stretch of a heavy atom's bond to one of its light atoms can be several times too low. The layer's copies are spectators, and whatever the equation names is added to them. Every structure has that same count, which stay whole on the slab but are arranged anew, and its energy is taken against the layer alone, as its own search arranged it, which needn't be the lowest way. What is added can squeeze the spectators into the rest of a small cell, which can cost more than on a wide face at this coverage. Only a metal atom that is added, bare or in a complex, may bond to spectators, and not if one of its ligands is their like. Any other bond to one counts as another species, and so as another step. Whether such a layer would form, or last at a process's temperature, isn't tested here.", "the_layer_alone_in_rev-vdW-DF2": {"copies_by_their_bonds": {"F to 1 Si": 13, "F to 1 Nb and 1 Si": 10, "F to 2 Nb and 1 Si": 2}, "copies_under_a_slab_atom": 3, "it_rebuilds_the_face": "It moves atoms of the slab by up to about 1.6 Å."}, "known_errors": ["Against 9 binding energies of H, O and small molecules on Ru, Rh and Ir, derived from measurements, the mean absolute error was 0.33 eV (29% of the mean size) in rev-vdW-DF2, 0.49 (43%) in r²SCAN+rVV10, 0.33 (29%) in optB88-vdW and 0.29 (25%) in RPBE. In rev-vdW-DF2, all of them were too strong. RPBE's error is mostly that of NH₃ and two alkanes, which it binds too weakly or not at all. In rev-vdW-DF2, 7 differences between them of over 0.2 eV (0.61 on average) were 25% off, and 100% had the right sign. So rev-vdW-DF2 missed our pass mark (0.2 eV and 25%, with differences under 50% off and 85% right in sign). Trends between faces are barely tested. No measured case had a halogen, a precursor or a large ligand, or was on Mo or a compound.", "That check is of clean faces. Among spectators only two values were checked, water's binding among O on Ru and CO's barrier to burning among O on Rh (with 0.44 of a layer, against the measured 0.5), and the mean absolute error was 0.18 eV (20% of the mean size) in rev-vdW-DF2, 0.33 (37%) in r²SCAN+rVV10, 0.18 (21%) in optB88-vdW and 0.27 (30%) in RPBE. These are too few for a pass.", "A lower arrangement may exist. A fragment that is no step's reactant has seldom had such a start.", "Of 161 random states and tops on covered faces, a search twice as long from another seed found one lower by over 0.1 eV for 29 (18%), by 1.12 eV at most, and only a higher one for 25. It found one for 1 of the 2 that had none.", "In 14 random cases with no spin in the narrower cells, VASP's r²SCAN+rVV10 gave the saddles' heights over their two ends within 0.008 eV of this program's on average (1.0% of their mean size), and 0.04 eV at worst."], "search": "The learned potential PET-MAD relaxed 118 starts, and then 64 changes to the lowest. One more had DFT's state on the clean face, held while the spectators settled. Some were set aside, as one of the slab's atoms left its site (37 starts); it broke up (17 starts); it bonded to a spectator (15 starts); a spectator rose out of contact with the slab (10 starts). Another learned potential relaxed the lowest again. DFT relaxed 5 of the proposed structures.", "reaction": "2 SiH4(g) → SiH3SiH2* + 1.5 H2(g)", "its_energy_eV": {"covered": {"rev-vdW-DF2": 0.26, "r²SCAN+rVV10": 0.25, "optB88-vdW": 0.33, "RPBE": 1.24, "range": "0.99 eV, 190% of their mean size (0.08 eV without RPBE)", "signs": "agree"}, "clean": {"rev-vdW-DF2": -1.43, "r²SCAN+rVV10": -1.53, "optB88-vdW": -1.04, "RPBE": -0.49}}, "rise_from_the_clean_face_eV": {"rev-vdW-DF2": 1.69, "r²SCAN+rVV10": 1.78, "optB88-vdW": 1.37, "RPBE": 1.73, "range": "0.41 eV, 25% of their mean size (0.41 eV without RPBE)", "signs": "agree"}, "in_rev-vdW-DF2": {"bonded": "Si to 1 Si", "bonded_on_the_clean_face": "Si to 1 Nb and 2 Si; H to 1 Nb (×3); Si to 2 Nb and 2 Si", "bonds_to_the_slab_Å": {"Si1–Si(s)": [2.4]}, "own_bonds_Å": {"Si1–H2": 1.49, "Si1–H3": 1.49, "Si1–Si4": 2.36, "Si4–H5": 1.49, "Si4–H6": 1.49, "Si4–H7": 1.49}, "bader_charge_e": 0.38, "bader_charges_e": {"Si1": 1.38, "H2": -0.61, "H3": -0.59, "Si4": 2.09, "H5": -0.62, "H6": -0.63, "H7": -0.63}, "work_function_eV": {"the_layer_alone": 6.32, "with_it": 6.1}, "wavenumbers_cm-1": "66 80 114 128 187 242 380 417 482 503 664 674 829 891 915 918 2147 2152 2185 2194 2208", "to_the_nearest_spectators_Å": ["H6–F(l) 2.69", "H3–F(l) 2.78", "H6–F(l) 2.82"], "structure_Å": "Si1 0.00 0.00 1.50; H2 -0.78 1.14 2.05; H3 -0.66 -1.29 1.84; Si4 2.20 0.06 2.33; H5 2.70 1.46 2.36; H6 3.12 -0.81 1.54; H7 2.09 -0.48 3.72; Si(s) -0.25 0.25 -0.88; F(l) 3.02 -3.37 0.72; F(l) -2.46 -3.00 0.59; F(l) 4.88 -0.43 -0.63"}, "doubts": ["Some of these results are doubtful; see the notes after them."], "notes_on_the_results": {"doubts": ["SiH3SiH2*, with the layer, moves an atom of the slab by about 1.86 Å, so it doesn't simply lie on the face as that was cut.", "In rev-vdW-DF2 1 of 5 starts of SiH3SiH2* didn't stay as they were. The lowest of those became SiH3SiH* + H*, 0.12 eV below the given state, which may be short-lived.", "In rev-vdW-DF2 1 of 6 starts of SiH3SiH2* on the clean face didn't stay as they were. The lowest of those became SiH2SiH2* + H*, 0.20 eV above the given state, which may be short-lived."]}, "run_times": ["a search for a fragment's layers with the learned potential PET-MAD (123 atoms): 4,929 s on 16 vCPUs (AMD EPYC).", "anneals by molecular dynamics, and relaxations with a learned potential, and not DFT (112 atoms): 161 s on one shared H100.", "relaxations with a learned potential, and not DFT, 2 runs (112 to 119 atoms): 1 to 2 s each on one shared H100.", "rev-vdW-DF2 relaxation of a slab in our DFT code, 10 runs (112 to 119 atoms): 68 to 220 s each on 16 vCPUs (AMD EPYC, Intel Xeon).", "rev-vdW-DF2 single point on a slab in our DFT code, with a search for lower electronic states, 4 runs (112 to 119 atoms): 32 to 588 s each on 16 vCPUs (AMD EPYC, Intel Xeon).", "a search for a fragment's poses with the learned potential PET-MAD (94 atoms): 173 s on 16 vCPUs (AMD EPYC).", "a search for a fragment's poses among spectators with the learned potential PET-MAD (119 atoms): 1,176 s on 16 vCPUs (Intel Xeon).", "a search for spectators' places around a held fragment with the learned potential PET-MAD (119 atoms): 656 s on 16 vCPUs (Intel Xeon).", "r²SCAN+rVV10 single point on a slab in our DFT code, with a search for lower electronic states, 2 runs (112 to 119 atoms): 146 to 156 s each on 16 vCPUs (AMD EPYC).", "optB88-vdW single point on a slab in our DFT code, with a search for lower electronic states, 2 runs (112 to 119 atoms): 57 to 81 s each on 16 vCPUs (AMD EPYC, Intel Xeon).", "RPBE single point on a slab in our DFT code, with a search for lower electronic states, 2 runs (112 to 119 atoms): 69 to 77 s each on 16 vCPUs (Intel Xeon).", "rev-vdW-DF2 force constants of an adsorbate by finite differences in our DFT code, 2 runs (119 atoms): 327 to 616 s each on 16 vCPUs (AMD EPYC, Intel Xeon)."]}